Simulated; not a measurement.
{"formula": "CaAu2F8", "space_group": "I422", "property": "lattice thermal conductivity", "of": {"temperature_K": 300}, "method": {"name": "the phonons' Boltzmann equation with three-phonon, four-phonon and isotope scattering, and wave-like tunnelling between branches, on forces from r²SCAN", "program": "The DFT code, phono3py 4.13 and FourPhonon 1.3, with our own scripts for the force constants", "known_error": "In our test of r²SCAN near 300 K on 44 crystals that are bonded in three dimensions, it lay typically 13% above single crystals' measured values and 50% above polycrystals', and one in ten was off by a factor of 2."}, "notes": ["The crystal is taken as perfectly ordered, and any mixing of its elements on one kind of site, as in a solid solution, would usually lower the conductivity, and greatly if their masses differ widely.", "The conductivity is a mean over directions, for the perfect lattice as it is at 0 K, whether or not that survives to this temperature.", "The force constants were fitted to the forces in 126 randomly displaced supercells, with Born charges found by perturbation theory with r²SCAN.", "The strongest bonds set the cubic forces' share, which says little of a loosely held atom.", "The carriers' medians are weighted by the heat that each mode carries, and that of the free path needn't be the product of the other two. These medians follow whichever modes still carry the heat, so more scattering can raise them.", "Branches are counted from the lowest at each wavevector.", "The phonons' mesh has 810 wavevectors, and a listed mode's share of the heat is that of all its equivalent wavevectors together. The modes nearest Γ also stand for the longer waves that the mesh misses, so their shares, and those of the lowest frequencies, depend on the mesh.", "Tunnelling between branches is in the conductivity, and is left out of the shares of the heat and of the medians.", "Wavevectors q are in the reciprocal axes of the conventional cell.", "The values leave out spin–orbit coupling.", "The remaining notes are on the crystal's structure and ground state.", "In our tests on compounds of Rh, Ir, Pd, Pt or Au with oxygen or a halogen, the gap in r²SCAN was typically 30 to 50% narrower than HSE06's, which may itself be too wide."], "caution": "The crystal's structure or ground state is in some doubt; see the notes after the results.", "values": {"conductivity_W_per_m_K": 2.4, "conductivity_by_axis_W_per_m_K": {"a": 2.1, "b": 2.1, "c": 3.0}, "isotopically_pure_conductivity_W_per_m_K": 2.4, "conductivity_in_100_nm_grains_W_per_m_K": 1.8, "conductivity_by_axis_within_one_100_nm_grain_W_per_m_K": {"a": 1.6, "b": 1.6, "c": 2.4}, "frequency_below_which_heat_is_carried_in_100_nm_grains_cm-1": {"50%": 44, "90%": 150}, "percent_of_heat_by_the_lowest_three_branches_in_100_nm_grains": 72, "lattice_thermal_diffusivity_mm2_per_s": 1.1, "isochoric_heat_capacity_MJ_per_m3_K": 2.31, "heat_carriers": {"median_free_path_nm": 19, "median_speed_km_per_s": 1.7, "median_lifetime_ps": 11, "percent_of_heat_capacity_that_carries_half_the_heat": 1.2}, "frequency_below_which_heat_is_carried_cm-1": {"50%": 37, "90%": 117}, "percent_of_heat_by_frequency_cm-1": {"0 to 20": 23, "20 to 40": 32, "40 to 60": 24, "60 to 80": 7, "80 to 100": 3, "100 to 120": 1, "120 to 140": 2, "140 to 160": 1, "160 to 180": 1, "180 to 200": 1, "over 200": 5}, "percent_of_heat_by_branch": {"1": 31, "2": 27, "3": 20, "4": 5, "5": 3, "6": 1, "7 to 33": 12}, "modes_that_carry_the_most_heat": [{"branch": 3, "at": "q = (1/9, 0, 0)", "equivalent_wavevectors": 4, "frequency_cm-1": 19, "speed_km_per_s": 2.9, "lifetime_ps": 59, "percent_of_heat": 5.1}, {"branch": 3, "at": "q = (1/9, 0, 1/5)", "equivalent_wavevectors": 8, "frequency_cm-1": 30, "speed_km_per_s": 3.1, "lifetime_ps": 19, "percent_of_heat": 3.3}, {"branch": 1, "at": "q = (1/9, 0, 1/5)", "equivalent_wavevectors": 8, "frequency_cm-1": 15, "speed_km_per_s": 1.6, "lifetime_ps": 63, "percent_of_heat": 2.9}, {"branch": 1, "at": "q = (1/9, 0, 0)", "equivalent_wavevectors": 4, "frequency_cm-1": 13, "speed_km_per_s": 2.0, "lifetime_ps": 67, "percent_of_heat": 2.8}, {"branch": 2, "at": "q = (1/9, 0, 0)", "equivalent_wavevectors": 4, "frequency_cm-1": 13, "speed_km_per_s": 1.9, "lifetime_ps": 71, "percent_of_heat": 2.7}, {"branch": 2, "at": "q = (1/9, 0, 1/5)", "equivalent_wavevectors": 8, "frequency_cm-1": 17, "speed_km_per_s": 1.9, "lifetime_ps": 34, "percent_of_heat": 2.1}, {"branch": 3, "at": "q = (0, 0, 1/5)", "equivalent_wavevectors": 2, "frequency_cm-1": 22, "speed_km_per_s": 3.4, "lifetime_ps": 35, "percent_of_heat": 1.9}, {"branch": 1, "at": "q = (1/9, 1/9, 1/5)", "equivalent_wavevectors": 8, "frequency_cm-1": 17, "speed_km_per_s": 1.8, "lifetime_ps": 36, "percent_of_heat": 1.8}], "heat_capacity_weighted_anharmonic_linewidth_percent_of_frequency": 2.9, "cubic_forces_at_classical_thermal_displacements_percent_of_harmonic": 17, "four_phonon_percent_of_heat_carrying_phonons_scattering": 12, "tunnelling_percent_of_conductivity": 9}, "structure": {"cell": {"a": 5.62, "c": 10.505}, "sites": [["Ca", "2a", 0, 0, 0], ["Au", "4d", 0, 0.5, 0.25], ["F", "16k", 0.1642, 0.3173, 0.8793]], "relaxed_in": "r²SCAN", "starting_structure": "a calculated one, made by putting other elements into a structure from the Materials Project or the Crystallography Open Database and relaxing it with the learned potential PET-OMat"}, "ground_state": {"method": "r²SCAN", "program": "dft", "energy_above_hull_meV_per_atom": 15, "magnetic_order": "none"}, "notes_on_the_results": {"notes": ["The conductivity would be 15% higher without four-phonon scattering, and unchanged in the relaxation-time approximation.", "Our own correction for the longest sound waves, which phono3py's mesh samples poorly, gives 11% of the conductivity.", "The grains' walls are taken to scatter every phonon. The conductivity in grains includes 0.23 W/(m K) of tunnelling, which was calculated again with the walls' scattering added to the modes' widths. The values by axis within one grain include tunnelling.", "Tunnelling isn't calculated again for the mean values without four-phonon scattering and with one isotope of each element, but is held at 0.23 W/(m K).", "By the fitted force constants, the lowest optical mode at Γ is 52 cm⁻¹, moving the atoms mostly along c, with 68% of its kinetic energy on Au and 32% on F; and the lowest mode of the waves that double the cell, at q = (1/2, 0, 1/2), is 41 cm⁻¹, with 68% of its kinetic energy on Au and 25% on F. A mode can be low because its atoms are heavy, so these shares needn't show which atom is held most loosely.", "A separate calculation of its harmonic spectrum, by frozen waves, found no imaginary mode at its own wavevectors.", "The remaining notes are on the crystal's structure and ground state.", "The crystal lies 15 meV per atom above another structure of this formula, one built by analogy with a form of CdAu₂F₈, in space group P4/mcc."]}, "run_times": {"this_property": ["Drawing of randomly displaced supercells: 2 s on 4 vCPUs (Intel Xeon).", "r²SCAN single point, 42 runs: from 8 s (55 atoms, 6 k-points) to 13 s (55 atoms, 9 k-points) on 16 vCPUs (AMD EPYC), summing to 6.6 min.", "r²SCAN single point, 88 runs: from 9 s (33 atoms, 4 k-points) to 28 s (44 atoms, 2×2×2 k-mesh) on 4 vCPUs (AMD EPYC), summing to 26 min.", "r²SCAN DFPT permittivity and Born charges with their ground state (11 atoms, 5×5×5 k-mesh, further k-points of its own for the field's response): 14 s on 16 vCPUs (AMD EPYC).", "phono3py and FourPhonon, phonon Boltzmann transport with three-phonon scattering and randomly sampled four-phonon processes, after a fit of force constants to given forces (11 atoms, 810 three-phonon q-points): 2.8 min on 16 vCPUs (Intel Xeon).", "Together these used 4.3 vCPU-hours."]}}